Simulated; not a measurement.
{"formula": "BaTiSe2S", "space_group": "P4/mmm", "property": "relaxed structure and formation energy", "method": {"name": "r²SCAN+rVV10", "program": "dft"}, "notes": ["A learned potential took the relaxation's first steps, and DFT finished it. No distortion of lower symmetry was looked for, except any that an order of spins or orbitals brings, so the crystal may be unstable against one.", "The hull is built from a list of measured and predicted phases of these elements, in the same method. Most of those were relaxed by a learned potential and then loosely by DFT, which in a few left the potential's cell as it was.", "In our tests the cohesive energies of 22 transition metals missed by 0.4 eV per atom on average, and a compound carries its elements' errors in proportion.", "The states at the Fermi level are averaged over about 0.1 eV.", "The formation energy is relative to bcc Ba, ω-Ti (lower in r²SCAN+rVV10 than its usual form), trigonal Se and orthorhombic S₈.", "Our list of phases has no other structure of this formula, so none was compared."], "values": {"formation_energy_eV_per_atom": -1.764, "energy_above_hull_meV_per_atom": 82, "cohesive_energy_eV_per_atom": 4.89, "band_gap_eV": 0.0, "states_at_fermi_level_per_eV_per_atom": 0.21, "unenhanced_sommerfeld_coefficient_mJ_per_K2_per_mol_of_atoms": 0.5, "density_g_per_cm3": 5.11, "volume_Å3_per_atom": 24.37, "magnetic_order": "none", "dimensions_of_bonding": 3, "is_polar": false, "nearest_neighbours_Å": {"Ti–S": 2.37, "Ti–Se": 2.54, "Ba–Se": 3.47}, "neighbours": {"Ba": "8 Se at 3.47 Å and 4 S at 3.59 Å [BaSe₈S₄ cuboctahedron]", "Ti": "2 S at 2.37 Å and 4 Se at 2.54 Å [TiS₂Se₄ octahedron]", "Se": "2 Ti at 2.54 Å (180° apart) and 4 Ba at 3.47 Å", "S": "2 Ti at 2.37 Å (180° apart) and 4 Ba at 3.59 Å"}, "lowest_mixture_of_other_formulas": [{"formula": "Ba2TiSe2S2", "space_group": "I4/mmm", "share_of_atoms": 0.7, "formation_energy_eV_per_atom": -2.079, "structure_is_by_analogy": true}, {"formula": "TiSe2", "space_group": "P-3m1", "share_of_atoms": 0.3, "formation_energy_eV_per_atom": -1.304, "structure_is_from": "the Materials Project"}], "energy_above_that_mixture_meV_per_atom": 82}, "structure": {"cell": {"a": 5.074, "c": 4.732}, "sites": [["Ba", "1a", 0, 0, 0], ["Ti", "1d", 0.5, 0.5, 0.5], ["Se", "2e", 0, 0.5, 0.5], ["S", "1c", 0.5, 0.5, 0]], "relaxed_in": "r²SCAN+rVV10", "before_relaxation": {"source": "a calculated one from the Alexandria database", "space_group": "P4/mmm", "cell": {"a": 5.123, "c": 4.77}, "sites": [["Ba", "1a", 0, 0, 0], ["Ti", "1d", 0.5, 0.5, 0.5], ["Se", "2e", 0, 0.5, 0.5], ["S", "1c", 0.5, 0.5, 0]]}}, "notes_on_the_results": {"notes": ["Through its 8 Se and 4 S, Ba shares faces with 6 Ba and 8 Ti, and corners with 12 Ba. Through its 4 Se and 2 S, Ti shares faces with 8 Ba, and corners with 6 Ti (Ti–S/Se–Ti 180°).", "No lower state came from starting with parallel spins. The first, coarse run had moments, which died in the relaxation.", "It has no gap, as the valence and conduction bands overlap, by at least 0.21 eV."], "on_the_method": {"known_error": "On compounds with a large volume per atom in our tests, it missed measured formation enthalpies by 0.06 eV per atom and volumes by 1.7% on average. Its competing phases and elements may have used any of our builds. Put on one zero, their energies agreed within 0.13 meV per atom in nine of ten, but about one magnetic run in fifty ended in another state."}}, "run_times": {"relaxation_and_ground_state": ["The learned potential PET-MAD, first guess at the structure, which DFT may not use (5 atoms): 9 s on 4 vCPUs (AMD EPYC).", "r²SCAN+rVV10 single point, 5 runs (5 atoms): from 9 s (250 k-points, light settings) to 14 s (686 k-points) on 4 vCPUs (Intel Xeon), summing to 57 s.", "r²SCAN+rVV10 relaxation, 2 runs (5 atoms, 288 k-points, spin-polarised, 4 steps): 10 to 22 s each on 16 vCPUs (Intel Xeon).", "r²SCAN+rVV10 single point with band energies, 2 runs (5 atoms, 360 k-points): 11 s (bands at 12 k-points) and 17 s (bands at 183 k-points) on 4 vCPUs (Intel Xeon).", "r²SCAN+rVV10 single point with band energies (5 atoms, 360 k-points, bands at 525 k-points): 12 s on 16 vCPUs (Intel Xeon).", "Together these used 18 vCPU-minutes."]}}